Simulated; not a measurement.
{"property": "core-level binding energies and their shifts (XPS)", "surface": "hydroxylated α-Al₂O₃(0001), with 15.3 bridging OH per nm²", "species": "WF6 (tungsten hexafluoride), adsorbed whole. Its W is bonded to 1 O of the surface. It accepts 6 hydrogen bonds. Within the slab 1 Al–O bond opened.", "structure_from": "r²SCAN+rVV10 in our DFT code relaxed it, after a search with a learned potential. It's a structure in which the adsorbate stays whole, but not the lowest.", "series": ["Core levels after adsorption of compounds of W on hydroxylated α-Al₂O₃(0001), with 15.3 bridging OH per nm², changing the ligands", "Core levels after adsorption of the compounds MF6 on hydroxylated α-Al₂O₃(0001), with 15.3 bridging OH per nm², changing the central atom M", "Core levels after adsorption of WF6 on hydroxylated crystalline oxides, changing the oxide", "Core levels after adsorption of WF6 on hydroxylated Al₂O₃, changing its form and face", "Core levels after adsorption of WF6 on the metals, nitrides and oxides that meet in selective deposition, changing the surface", "Core levels after adsorption of WF6 on α-Al₂O₃(0001), changing how the surface is ended"], "slab": "The slab was cut from the bulk crystal, with 4 Al–O₃–Al layers, of which the lowest is held. Each outer Al was replaced by three H. Its back is bare and relaxed. Here its cell has 49 Al, 84 O, 21 H, W and 6 F in all, on 1.37 nm², which makes 0.73 of the added species per nm².", "definition": "A binding energy is the energy that takes one electron out of that atom's core shell, with the other electrons relaxed and the nuclei held, as in the main line of an X-ray photoelectron spectrum (XPS). It counts from the clean face's vacuum level, with the substrate's own lines held where they are on the clean face, as spectra are aligned in practice. A measured spectrum counts from the sample's Fermi level, and so lies several eV lower, so it's the distances between the lines here, the substrate's included, that compare with one. A shift is this line less the other, so that a positive one is a higher binding energy. Its initial-state part is the change in the depth of the shell's Kohn–Sham level without a hole, and its final-state part is the rest, which is negative where the hole is better screened. Satellites, multiplets and vibrations are left out.", "method": "Plane-wave PAW DFT in VASP 6.6.1, in r²SCAN, HSE06 and PBEsol, all on that one structure, with a cutoff of 450 eV, real-space projectors, Gaussian smearing of 0.05 eV, the Γ point, and the Coulomb kernel cut off across the vacuum. The PAW files are Al_GW, O, H, W_sv_GW and F. Each energy is the difference of two self-consistent total energies, with and without the hole (ΔSCF). The hole is spherical and has no spin, and the rest of the core is frozen. The runs have no spin. The electron leaves the slab. Our own classical correction turns the thin slab, with a hole in every cell, into a thick solid with one hole. It treats the hole as a charge in a layered dielectric (after Komsa and Pasquarello, Phys. Rev. Lett. 110, 095505, 2013), whose permittivity is the slab's own answer to a field in r²SCAN. With a hole the bands' fillings are held, with few or no empty bands, so VASP's warnings of too few bands and of their order are expected. The energy is minimised until a step gains under 3 meV, or for at most 16 steps (twice, if those still gain over 30), in PBEsol from the ground state's orbitals, and then in each other functional from the last one's. That aims at the state which grows out of the ground state, though where the hole pulls an empty level down, electrons can drift into it. Charges are Bader's, from critic2, and count the hole's own. They're only a rough guide to a shift, since a hole makes its atom's basin swell, and the border between two atoms of one element moves easily. So a species' gain of Bader electrons overstates what the hole draws from the slab, most of all where its atom is bonded to the surface. A bond here is a distance within about 0.4 Å of the sum of two covalent radii.", "scale": "The calculation gives only differences, so each functional is made to match one measured line of each element, which no shift depends on: W 4f7/2 at 31.4 eV from the Fermi level in tungsten (as given by the X-Ray Data Booklet), with HSE06 made to match r²SCAN on a smaller cell of it; F 1s at 694.31 eV in HF gas (as given by Beach, 1985); O 1s at 539.9 eV in H2O gas (as given by Ozaki et al., 2016); Al 2p3/2 at 72.7 eV from the Fermi level in aluminium (as given by Preobrajenski et al., 2021), with HSE06 made to match r²SCAN on AlCl3 gas instead. ", "known_errors": "Our lab check was on OH, water and small molecules on oxides, half of them on TiO₂. r²SCAN missed 14 measured shifts between two lines of one element in one sample by 0.30 eV on average, or 11% of their mean size (HSE06 by 0.31 eV and PBEsol by 0.29 eV), and by 1.1 at most, and had the right sign in 14 of the 14 of 0.2 eV or more. It missed 4 distances between lines of unlike elements by 0.34 eV on average, or 0.16% (HSE06 by 0.26 eV and PBEsol by 0.53 eV), and by 0.5 at most. That met our own marks. It had no case like this one, with such a species on this sort of substrate, so these values' errors may be larger. A transition metal's own line in a compound is less sure: r²SCAN missed 6 measured shifts of Ti, Cr, Fe and Co between gases by 0.45 eV on average, or 18% (HSE06 by 0.30 eV). The scale of W and Al is set in a metallic crystal, and carries over to other materials less well. On such scales r²SCAN's binding energies of gases were off from measurements by -0.1 to +0.1 eV for Sn, -1.2 to -0.3 eV for Ti, -1.1 to -0.3 eV for Cr, +0.3 to +0.4 eV for Fe and +0.2 to +0.9 eV for Co (at most 0.3%), and no other element was tested. A distance between such a line and another element's has that error too, and shifts between like compounds should be surer. On the molecules by which we chose the PAW files, r²SCAN's shifts differed on average from those of all-electron PySCF, whose whole core relaxes, by 0.07 eV for W (1%; 4 molecules; 0.03 eV in the final-state part alone), 0.03 eV for F (3%; 8 molecules; 0.01 eV in the final-state part alone), 0.03 eV for O (2%; 8 molecules; 0.05 eV in the final-state part alone) and 0.15 eV for Al (6%; 6 molecules; 0.09 eV in the final-state part alone). In tests on a few insulators and semiconductors, a line moved by 0.03 eV on average and 0.16 at most with the holes twice as far apart, at the same coverage (21 holes, in PBEsol); by 0.03 eV on average and 0.10 at most with a thicker slab (9 holes, in PBEsol); by 0.01 eV on average and 0.08 at most with a finer k-mesh (15 holes, in PBEsol); by 0.03 eV on average and 0.13 at most with a cutoff of 600 eV and exact projectors (9 holes, in r²SCAN). Between our thin slabs of one compound, the distance of the substrate's own lines from each other varies by up to about 0.4 eV (0.7 in SrTiO₃). No shift of a surface species from a free molecule was checked against measurements, and such a one also has the error of the face's vacuum level. The lines are for this coverage, and include the field of the species in the other cells. In three PBEsol tests outside metals, a quarter of the coverage moved a line by 0.14 to 0.37 eV, or 14 to 27% of the species' change to the vacuum level. A line also depends on its structure: bonds 0.02 Å shorter moved one molecule's Hf 4f by 0.22 eV.", "substrate": {"about": "Its own lines are of a hole on one atom near the clean slab's middle, which is only 4 Å under its outermost atoms, moved by their initial-state shifts to the mean of that element's atoms there.", "binding_energy_eV": {"Al 2p3/2": {"r²SCAN": 77.52, "HSE06": 77.42, "PBEsol": 77.28}, "O 1s": {"r²SCAN": 534.24, "HSE06": 534.16, "PBEsol": 534.34}}, "standard_deviation_of_those_atoms'_levels_in_r²SCAN_eV": {"Al": 0.13, "O": 0.04}, "electronic_permittivity_in_the_slab's_middle_in_r²SCAN": 3.1, "change_of_the_vacuum_level_from_the_clean_face's_in_r²SCAN_eV": 1.41}, "lines": [{"line": "W 4f7/2", "atom": "W1", "which_is": "W in WF6, bonded to 6 F, and to O of the surface", "atoms_like_it_with_itself": 1, "bond_lengths_ang": {"F": [1.84, 1.9, 1.91, 1.91, 1.92, 1.93], "surface O": [1.96]}, "height_over_the_clean_face's_outermost_heavy_atom_ang": 2.4, "binding_energy_eV": {"r²SCAN": null, "HSE06": null, "PBEsol": null}}, {"line": "F 1s", "atom": "F2", "which_is": "F in WF6, bonded to W", "atoms_like_it_with_itself": 5, "bond_lengths_ang": {"W": [1.92]}, "hydrogen_bonds": ["accepted from O, 1.78 Å from the H"], "height_over_the_clean_face's_outermost_heavy_atom_ang": 2.5, "doubt": "Its energy was slow to settle, probably as electrons drifted into a level that the hole pulls down. So every functional's value may include some or all of that transfer, and a measured line may be split, or lie higher. ", "binding_energy_eV": {"r²SCAN": 689.33, "HSE06": 689.38, "PBEsol": 689.31}, "shifts": [{"from": "free WF6's F bonded to W", "eV": {"r²SCAN": -4.07, "HSE06": -4.07, "PBEsol": -4.03}, "initial-state_part_in_r²SCAN_eV": -2.97, "final-state_part_in_r²SCAN_eV": -1.1}], "in_r²SCAN": {"bader_charge_without_and_with_the_hole_e": [-0.64, 0.03], "species'_gain_of_bader_electrons_with_the_hole": 0.23, "range_of_the_like_atoms'_initial-state_shifts_from_this_one_eV": [-0.03, 0.23], "correction_for_the_hole's_images_already_included_eV": 2.48}}, {"line": "F 1s", "atom": "F3", "which_is": "F in WF6, bonded to W", "atoms_like_it_with_itself": 1, "bond_lengths_ang": {"W": [1.84]}, "height_over_the_clean_face's_outermost_heavy_atom_ang": 4.3, "rerun": "So r²SCAN and HSE06 were run again from r²SCAN's own ground state, which stops sooner, with less of that transfer, and those are the values here. Where a transfer is real, the first value may be the better one. PBEsol's correction for the images takes the new dipole too. At first r²SCAN gave 689.88 eV.", "doubt": "Its energy was slow to settle, probably as electrons drifted into a level that the hole pulls down. So every functional's value may include some or all of that transfer, and a measured line may be split, or lie higher. ", "binding_energy_eV": {"r²SCAN": 690.0, "HSE06": 690.09, "PBEsol": 689.9}, "shifts": [{"from": "free WF6's F bonded to W", "eV": {"r²SCAN": -3.4, "HSE06": -3.36, "PBEsol": -3.45}, "initial-state_part_in_r²SCAN_eV": -2.1, "final-state_part_in_r²SCAN_eV": -1.3}], "in_r²SCAN": {"bader_charge_without_and_with_the_hole_e": [-0.57, 0.07], "species'_gain_of_bader_electrons_with_the_hole": 0.35, "correction_for_the_hole's_images_already_included_eV": 2.6}}, {"line": "O 1s", "atom": "O4", "which_is": "surface O bonded to H and Al, and to W of the species", "atoms_like_it_with_itself": 1, "bond_lengths_ang": {"H": [1.05], "Al": [2.03], "species W": [1.96]}, "hydrogen_bonds": ["donated to O, 1.54 Å from the H"], "height_over_the_clean_face's_outermost_heavy_atom_ang": 0.5, "binding_energy_eV": {"r²SCAN": 536.55, "HSE06": 536.56, "PBEsol": 536.5}, "shifts": [{"from": "the substrate's own line", "eV": {"r²SCAN": 2.31, "HSE06": 2.41, "PBEsol": 2.16}, "initial-state_part_in_r²SCAN_eV": 2.45, "final-state_part_in_r²SCAN_eV": -0.14}], "in_r²SCAN": {"bader_charge_without_and_with_the_hole_e": [-1.31, -0.83], "correction_for_the_hole's_images_already_included_eV": 2.35}}, {"line": "Al 2p3/2", "atom": "Al5", "which_is": "surface Al bonded to 5 O", "atoms_like_it_with_itself": 1, "bond_lengths_ang": {"O": [1.79, 1.85, 1.85, 1.86, 1.89]}, "height_over_the_clean_face's_outermost_heavy_atom_ang": -1.4, "binding_energy_eV": {"r²SCAN": 78.01, "HSE06": 77.94, "PBEsol": 77.77}, "shifts": [{"from": "the substrate's own line", "eV": {"r²SCAN": 0.49, "HSE06": 0.52, "PBEsol": 0.49}, "initial-state_part_in_r²SCAN_eV": 0.3, "final-state_part_in_r²SCAN_eV": 0.19}], "in_r²SCAN": {"bader_charge_without_and_with_the_hole_e": [2.5, 2.96], "correction_for_the_hole's_images_already_included_eV": 2.12}}], "agreement_of_the_functionals": {"shifts_whose_sign_they_agree_on": 4, "shifts_whose_sign_they_disagree_on": 0, "their_mean_span": "0.10 eV, or 4% of the shifts' mean size"}, "clean_face's_top_atoms'_binding_energies_in_r²SCAN_eV": ["O bonded to H and 2 Al, 0.0 Å deep: 535.89", "Al bonded to 6 O, 0.9 Å deep: 77.47", "Al bonded to 6 O, 1.2 Å deep: 77.80", "O bonded to 4 Al, 2.2 Å deep: 534.48"], "structure": {"about": "In Å, with z along the outward normal. The atoms with lines are numbered, and the rest of the species and the slab's nearest atoms follow.", "cell_ang": [[12.576, 0.0, 0.0], [-6.288, 10.891, 0.0], [0.0, 0.0, 21.0]], "atoms": ["W1 0.00 0.00 0.00", "F2 -1.20 1.50 0.08", "F3 0.02 -0.02 1.84", "O4 0.06 0.05 -1.96", "Al5 -1.81 0.72 -3.78", "F 1.06 1.58 -0.05", "F 1.85 -0.52 -0.03", "F 0.08 -1.91 0.01", "F -1.78 -0.67 -0.15", "H 0.97 0.51 -2.23", "H -1.78 1.91 -1.55", "H -2.68 -0.18 -1.60", "O -3.34 1.13 -4.62", "O -0.54 1.79 -4.58", "O -1.27 -0.89 -4.52", "O -1.88 2.07 -2.49", "O -2.84 -0.28 -2.55", "H -0.78 -2.70 -1.54", "H 0.92 2.78 -1.57", "H 2.79 0.33 -1.56", "Al 0.11 -1.45 -3.32", "H 1.86 -1.82 -1.59", "O 2.49 0.59 -2.44", "O 1.66 -1.92 -2.52", "Al -4.44 0.16 -3.32", "O -1.05 -2.50 -2.44", "O 0.74 2.82 -2.51", "Al -0.80 3.26 -3.30", "O 1.19 -0.43 -4.52", "H -4.11 2.33 -2.40", "O -2.20 3.72 -4.58", "H -3.16 -2.36 -2.40", "Al -3.53 2.77 -5.45"]}, "run_times": ["the ground state of a slab in VASP, in PBEsol and then r²SCAN and then HSE06, with its answer to a field (161 atoms): 2,261 s on 16 vCPUs (AMD EPYC).", "a core hole of a slab in VASP, in PBEsol and then r²SCAN and then HSE06, 5 runs (161 atoms): 1,450 to 1,847 s each on 16 vCPUs (AMD EPYC).", "a core hole of a slab in VASP, in r²SCAN and then HSE06 (161 atoms): 2,135 s on 16 vCPUs (AMD EPYC)."]}